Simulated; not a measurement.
{"step": "Si–H + NH₃ → Si–NH₂ + H₂", "site": "a dangling bond on Si, backed by one Ge, one O and one Si", "place": "0.6 Å into the Si₀.₇₅Ge₀.₂₅ from interface 1, the upper (001) face of Si₀.₇₅Ge₀.₂₅ under SiO₂", "stack": "HfO₂/SiO₂ on Si₀.₇₅Ge₀.₂₅(001)", "series": ["a molecule that takes the H off one passivated site (at H102, a dangling bond on Si, backed by one Ge, one O and one Si) in a stack of HfO₂/SiO₂ on Si₀.₇₅Ge₀.₂₅(001), by the molecule", "the step X–H + NH₃ → X–NH₂ + H₂ (X is the site's own atom), at the dangling bonds in a stack of HfO₂/SiO₂ on Si₀.₇₅Ge₀.₂₅(001)", "X–H + NH₃ → X–NH₂ + H₂ (X is the site's own atom), at the dangling bond that H102 leaves in a stack of HfO₂/SiO₂ on Si(001), and in stacks of the same bonding, by the channel's share of Ge"], "model": "The clean cell has 289 atoms and is 10.9 × 10.9 Å in the plane. It repeats 16 Å of Si₀.₇₅Ge₀.₂₅, 6 Å of amorphous SiO₂, 10 Å of amorphous HfO₂ and 6 Å of amorphous SiO₂, with no vacuum. The cell is a periodic stack of 16 Å of Si₀.₇₅Ge₀.₂₅(001), at Si's r²SCAN lattice in the plane, and 10 Å of amorphous HfO₂, of about 9.5 g/cm³, with 6 Å of amorphous SiO₂ between them on each side. The alloy is ordered, and its outermost plane on each face is all Si. The channel's two faces have 24 Si–O and 4 Si–H bonds, and 2 Si–Si between their own atoms. The film has just enough oxygen to close every shell. The learned potentials NEP89 and PET-MAD melted the film and cooled it over about 160 ps, with restraints that kept the faces' chosen bonds, the layers and a small dipole, and kept it from crystallising. It was chosen from several such quenches for a clean gap and a weak field in the channel, in r²SCAN, as HfO₂/SiO₂ on Si(001), whose elements were then changed. r²SCAN made and undid 12 defects in it, to let it settle, and relaxed its atoms and its period. A real interface has many local structures, and this is only one model.", "method": "Plane-wave PAW DFT in our DFT code, with waves that fade out about a cutoff of 510 eV and end at 561, the one k-point (¼, ¼, ¼) and 0.01 eV of Gaussian smearing. A model of springs sketched routes for this step, with its possible partners and the sides from which they meet. PET-MAD and another learned potential followed those, and proposed 4 routes. The meta-GGA r²SCAN took a single point at each one's top, and relaxed the ends of the lowest 3, with all atoms free in a fixed lattice. It ran a climbing-image nudged elastic band of five inner images on 1 of them. That path dipped under an end, so it was run again from the dip. The screened hybrid HSE06 then relaxed that route's ends and band again. The values in the double range-separated hybrid HISS are single points on HSE06's structures. The values in r²SCAN+rVV10 and the GGA RPBE are single points on r²SCAN's structures. The periodic images of each stage's fitted dipole are removed by this study's own model of layered dielectrics. Every functional's start, top and end were solved with a search for lower electronic states. This is one step at one site of one model, and another mechanism can be lower. The energies have no vibrations, tunnelling or temperature.", "known_errors": "Against 10 measured activation energies of H₂'s reaction with dangling bonds and of the H's loss, with zero-point terms, HSE06 was 0.35 eV off on average (16% of their size). That missed our marks, but beat predicting no change between like cases. The others' mean misses were: HISS 0.36 eV (17%), r²SCAN 0.39 eV (18%). At the Si and Ge of a channel, its barriers counted from H₂ in the gas were on average 0.33 eV too low (21%), and its energies to free an H atom 0.48 eV too high (18%). Some of the measured barriers count from H₂ dissolved in the oxide, which could move that first error by 0.1 eV (6%) either way. Those are all in Si, SiGe, SiC or SiO₂, and no other material's, passivant's or step's energy was checked. In 162 cases drawn at random, a wider search from another seed found a top over 0.1 eV lower in r²SCAN for 11, by up to 1.05 eV (65% of its barrier). In 124 cases, VASP's r²SCAN barrier on the same structures differed by 0.01 eV on average (0.9%).", "notes": ["In HSE06 the molecule starts bonded to Hf140, 1.70 eV under the separated parts, so the barrier from the start includes freeing it from there.", "In HSE06 and r²SCAN the program warned that an end may lie above its minimum, which would make the barrier from it too low.", "In HSE06 the path passes a well of at least 0.36 eV, so it is more than one step, and only one of its tops was climbed.", "In HSE06 the path dips at least 0.07 eV under its end on that side of the top, so the barrier from that dip is higher.", "In r²SCAN another route's end, with the products placed otherwise, lies 0.47 eV under this one's, so the barrier from there is that much higher."], "conventions": "The reaction energy is the end's less the start's. Each is this route's own local minimum, with the reactants or the products side by side, and their lowest form can lie well under it. Atoms keep their numbers in the clean stack, but for added ones and the site's own H, which follow those, and z runs across the layers. Each near atom is given in one periodic image, so a bond may cross the cell's edge. An IAO charge is an atom's charge in our DFT code's intrinsic atomic orbitals.", "bonds_in_HSE06": {"broken": ["Si91–H290", "Hf140–N291", "N291–H294"], "formed": ["Si91–N291", "H290–H294"]}, "barrier_eV": {"HSE06": 3.78, "HISS": 3.99, "r²SCAN": 3.7, "r²SCAN+rVV10": 3.66, "RPBE": 3.75}, "reverse_barrier_eV": {"HSE06": 1.04, "HISS": 1.17, "r²SCAN": 0.97, "r²SCAN+rVV10": 0.94, "RPBE": 0.94}, "reaction_energy_eV": {"HSE06": 2.73, "HISS": 2.83, "r²SCAN": 2.73, "r²SCAN+rVV10": 2.72, "RPBE": 2.8}, "eV over the neutral passivated site alone and NH₃ in the gas": {"start": {"HSE06": -1.7, "HISS": -1.82, "r²SCAN": -1.89, "r²SCAN+rVV10": -2.13, "RPBE": -1.25}, "top": {"HSE06": 2.07, "HISS": 2.17, "r²SCAN": 1.81, "r²SCAN+rVV10": 1.52, "RPBE": 2.49}, "end": {"HSE06": 1.03, "HISS": 1.01, "r²SCAN": 0.84, "r²SCAN+rVV10": 0.58, "RPBE": 1.55}}, "agreement_of_the_functionals": {"spread_of_the_barrier": "0.33 eV, or 9% of HSE06's barrier", "all_give_the_reaction_energy_one_sign": true}, "paths": {"HSE06": {"distance_along_it_angstrom": [0.0, 3.92, 7.72, 9.88, 15.27, 17.26, 19.36], "uncorrected_energy_eV": [0.0, 1.45, 2.36, 2.0, 3.77, 2.65, 2.72], "lengths_angstrom": {"Si91–H290": [1.48, 1.48, 1.47, 1.48, 1.86, 2.99, 2.76], "Si91–N291": [7.06, 5.81, 3.95, 4.49, 1.92, 1.71, 1.71], "Hf140–N291": [2.29, 3.45, 5.5, 5.0, 7.4, 7.64, 7.63], "H290–H294": [5.34, 3.43, 2.33, 2.1, 2.06, 0.76, 0.76], "N291–H294": [1.02, 1.02, 1.01, 1.01, 1.02, 1.87, 1.94]}}, "r²SCAN": {"distance_along_it_angstrom": [0.0, 2.32, 7.93, 11.05, 15.49, 17.78, 20.23], "uncorrected_energy_eV": [0.0, 0.0, 1.95, 2.3, 3.69, 3.01, 2.71], "lengths_angstrom": {"Si91–H290": [1.48, 1.48, 1.48, 1.46, 1.86, 3.09, 2.76], "Si91–N291": [7.03, 7.03, 4.54, 3.74, 1.93, 1.79, 1.71], "Hf140–N291": [2.29, 2.29, 4.93, 5.78, 7.39, 7.7, 7.61], "H290–H294": [5.35, 5.65, 2.13, 2.04, 2.11, 0.97, 0.76], "N291–H294": [1.02, 1.02, 1.01, 1.01, 1.02, 1.35, 1.94]}}}, "hydrogen's_vibrations_in_r²SCAN": {"moving_atoms_with_all_others_held": ["H290", "H294"], "harmonic_modes_per_cm": {"start": [681, 796, 990, 1218, 2196, 3341], "top": ["221i", 897, 1048, 1094, 1137, 3331], "end": [402, 559, 613, 701, 802, 4022]}, "zero_point_energy_to_add_eV": {"barrier": {"H": -0.106, "D": -0.075}, "reverse_barrier": {"H": 0.025, "D": 0.018}, "reaction_energy": {"H": -0.132, "D": -0.093}}}, "rates": {"about": "Estimates as (kT/h) exp(−barrier/kT), with any zero-point term above, and with no entropy or tunnelling. They are for atoms that already lie as at that end, so the supply of a reactant isn't in them. A barrier under 0.15 eV has none, nor has a path with no top between its ends, or an end that is held or that lies over a dip. The isotope ratio is from the harmonic partition functions of the modes above. An error of 0.1 eV is a factor of 18 at 125 °C, and of 6 at 400 °C.", "forward at 125 °C": {"log10_per_second": {"HSE06": -33.6, "HISS": -36.2, "r²SCAN": -32.6, "r²SCAN+rVV10": -32.1, "RPBE": -33.2}, "spread_in_decades": 4.1, "rate_over_that_with_D_for_every_moving_H": 2.7}, "forward at 400 °C": {"log10_per_second": {"HSE06": -14.4, "HISS": -15.9, "r²SCAN": -13.8, "r²SCAN+rVV10": -13.5, "RPBE": -14.1}, "spread_in_decades": 2.4, "rate_over_that_with_D_for_every_moving_H": 1.9}, "reverse at 125 °C": {"log10_per_second": {"HSE06": -0.6, "HISS": -2.2, "r²SCAN": 0.3, "r²SCAN+rVV10": 0.7, "RPBE": 0.7}, "spread_in_decades": 2.9, "rate_over_that_with_D_for_every_moving_H": 1.2}, "reverse at 400 °C": {"log10_per_second": {"HSE06": 5.2, "HISS": 4.2, "r²SCAN": 5.7, "r²SCAN+rVV10": 5.9, "RPBE": 5.9}, "spread_in_decades": 1.7, "rate_over_that_with_D_for_every_moving_H": 1.4}}, "electrons_in_HSE06": {"gap of Si₀.₇₅Ge₀.₂₅, eV": 0.91, "start": {"iao_charges": {"H290": -0.11, "N291": -0.78, "H292": 0.34, "H293": 0.34, "H294": 0.34, "Si91": 0.69}}, "top": {"iao_charges": {"H290": -0.33, "N291": -0.69, "H292": 0.34, "H293": 0.32, "H294": 0.33, "Si91": 0.9}, "localised orbitals over the valence edge of Si₀.₇₅Ge₀.₂₅": [{"eV": 0.07, "spin": "both", "filling": 1.0, "largest_shares": {"H290": 0.16, "Si88": 0.12, "Ge80": 0.1, "Si91": 0.08}}]}, "end": {"iao_charges": {"H290": -0.07, "N291": -0.9, "H292": 0.3, "H293": 0.3, "H294": 0.06, "Si91": 0.97}}}, "ends_in_HSE06": {"start": [{"atom": "H290", "bonds_angstrom": {"Si91": 1.477}}, {"atom": "N291", "bonds_angstrom": {"H292": 1.015, "H293": 1.015, "H294": 1.019, "Hf140": 2.292}, "bond_angles_degrees": [106.7, 107.2, 107.6, 110.8, 111.2, 113.0]}, {"atom": "H292", "bonds_angstrom": {"N291": 1.015}}, {"atom": "H293", "bonds_angstrom": {"N291": 1.015}}, {"atom": "H294", "bonds_angstrom": {"N291": 1.019}}, {"atom": "Si91", "bonds_angstrom": {"H290": 1.477, "O97": 1.658, "Si88": 2.32, "Ge81": 2.338}, "bond_angles_degrees": [106.9, 107.5, 107.8, 110.2, 111.4, 113.0]}], "end": [{"atom": "H290", "bonds_angstrom": {"H294": 0.759}}, {"atom": "N291", "bonds_angstrom": {"H292": 1.003, "H293": 1.006, "Si91": 1.709}, "bond_angles_degrees": [111.9, 118.4, 127.5]}, {"atom": "H292", "bonds_angstrom": {"N291": 1.003}}, {"atom": "H293", "bonds_angstrom": {"N291": 1.006}}, {"atom": "H294", "bonds_angstrom": {"H290": 0.759}}, {"atom": "Si91", "bonds_angstrom": {"O97": 1.661, "N291": 1.709, "Si88": 2.341, "Ge81": 2.341}, "bond_angles_degrees": [98.2, 106.4, 108.9, 111.7, 113.2, 118.4]}]}, "near_atoms_in_HSE06_angstrom": {"start": {"H294": [1.99, 2.35, 3.23], "N291": [2.78, 1.73, 3.39], "H292": [2.43, 0.78, 3.38], "H293": [3.39, 1.82, 2.58], "H290": [-1.22, -0.74, 0.29], "O103": [0.48, 2.12, 0.78], "Si91": [-1.98, -1.34, -0.83], "Si92": [1.25, 2.23, -0.71], "Si84": [2.23, 0.37, -1.86], "Ge81": [-0.44, -2.47, -2.17], "O205": [-1.67, 1.73, 2.33], "Si275": [-0.72, 2.84, 1.63], "O106": [3.1, -1.1, 0.84], "O101": [1.04, -3.24, 0.53], "O129": [-2.82, -0.61, 2.12], "Si76": [0.97, -1.0, -3.35], "O272": [-0.93, -2.55, 2.21], "O97": [-3.09, -2.45, -0.27], "Si88": [-3.16, 0.3, -1.97], "Si83": [-0.37, 3.05, -2.17], "Si119": [0.58, -3.17, 2.08], "Si175": [-3.1, 0.97, 2.32], "O236": [1.83, -2.34, 2.73], "Si75": [-1.81, 1.64, -3.37], "Si90": [0.63, -4.04, -0.82], "Si217": [-2.39, -2.03, 2.77], "Si160": [3.32, -1.92, 2.21], "O214": [0.0, 3.71, 2.79], "Si67": [-0.45, 0.26, -4.72], "O169": [3.94, -1.03, 3.41], "Si94": [-4.19, -3.59, -0.73], "H104": [3.28, 4.29, 0.75], "O143": [1.23, -0.77, 5.81], "O173": [2.12, 1.7, 6.18], "Hf140": [3.89, 2.26, 5.32], "O139": [4.29, 0.09, 5.63], "O201": [4.67, 3.62, 4.11]}, "top, those over 0.1 Å from the start": {"H294": [0.0, 0.0, 0.0], "N291": [-0.47, -0.8, 0.41], "H292": [-0.78, -0.49, 1.33], "H293": [0.2, -1.56, 0.49], "H290": [-1.91, 0.66, -0.44], "Si91": [-1.9, -1.15, -0.83], "O129": [-2.71, -0.64, 2.17], "O272": [-0.89, -2.65, 2.36], "O97": [-2.89, -2.33, -0.13], "Si119": [0.63, -3.25, 2.18], "Si217": [-2.35, -2.08, 2.88], "Si94": [-4.04, -3.42, -0.66], "O173": [2.17, 1.69, 6.05], "Hf140": [4.01, 2.26, 5.45]}, "end, those over 0.1 Å from the start": {"H294": [-0.39, 0.3, -1.31], "N291": [-0.8, -0.69, 0.31], "H292": [-0.98, -0.06, 1.07], "H293": [0.1, -1.14, 0.4], "H290": [-0.34, 0.53, -2.03], "O272": [-0.94, -2.63, 2.36], "H104": [3.34, 4.35, 0.79], "O173": [2.14, 1.7, 6.05], "Hf140": [3.98, 2.27, 5.47]}}, "run_times": ["r²SCAN relaxation in our DFT code (289 atoms): 197 s on 16 vCPUs (AMD EPYC).", "r²SCAN single point with a search for lower states in our DFT code (289 atoms): 242 s on 32 vCPUs (AMD EPYC).", "sketches of the reaction's routes from a model of springs: 5 s on 2 vCPUs (AMD EPYC).", "searches for saddles and their ends with a learned potential, and not DFT (293 atoms): 203 s on one shared H100.", "r²SCAN single point in our DFT code, 4 runs (293 atoms): 89 to 328 s each on 16 vCPUs (AMD EPYC, Intel Xeon, Intel Xeon 6975P-C).", "r²SCAN relaxation of a reaction's end in our DFT code, 4 runs (293 atoms): 306 to 748 s each on 16 vCPUs (AMD EPYC 9755, Intel Xeon).", "search of the reaction's routes with the learned potential PET-MAD (293 atoms): 742 s on 16 vCPUs (Intel Xeon).", "r²SCAN relaxation of a reaction's end in our DFT code, 4 runs (293 atoms): 17 to 27 s each on one H100.", "r²SCAN elastic band in our DFT code, 2 runs (293 atoms): 206 to 321 s each on one H100.", "r²SCAN single point with a search for lower states in our DFT code, 3 runs (293 atoms): 22 to 31 s each on one H100.", "HSE06 relaxation in our DFT code (289 atoms): 642 s on 32 vCPUs (AMD EPYC).", "HSE06 single point with a search for lower states in our DFT code (289 atoms): 87 s on one H200.", "HSE06 relaxation of a reaction's end in our DFT code, 2 runs (293 atoms): 23 to 27 s each on one H100.", "HSE06 elastic band in our DFT code (293 atoms): 410 s on one H100.", "HSE06 single point with a search for lower states in our DFT code, 3 runs (293 atoms): 79 to 88 s each on one H100.", "HISS single point with a search for lower states in our DFT code, 4 runs (289 to 293 atoms): 96 to 105 s each on one H100.", "RPBE single point with a search for lower states in our DFT code, 3 runs (293 atoms): 14 to 20 s each on one H100.", "RPBE single point with a search for lower states in our DFT code (289 atoms): 91 s on 32 vCPUs (AMD EPYC).", "r²SCAN+rVV10 single point with a search for lower states in our DFT code, 3 runs (293 atoms): 16 to 20 s each on one H100.", "r²SCAN+rVV10 single point with a search for lower states in our DFT code (289 atoms): 119 s on 32 vCPUs (AMD EPYC).", "r²SCAN displacements of hydrogen in our DFT code, 3 runs (293 atoms): 845 to 1,912 s each on 16 vCPUs (AMD EPYC, Intel Xeon)."]}